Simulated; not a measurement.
{"formula": "Ti3Hg", "space_group": "Pm-3n", "property": "electric field gradients and quadrupole couplings", "method": {"name": "r²SCAN", "program": "dft", "known_error": "In our tests on 74 crystals, none a known magnet or with a U, 83 quadrupole couplings lay typically 10% from the measured ones, but small ones can be far off, and in four salts with nearly degenerate d orbitals Fe's Mössbauer splittings were mostly 1.6 to 3 times too large."}, "notes": ["The gradients are for atoms at rest. Vzz is the tensor's principal value of largest size. A coupling is the size of eQVzz/h, for the isotope's tabulated quadrupole moment Q (Stone, IAEA, INDC(NDS)-0833, 2021).", "Spin–orbit coupling is left out, which can move the gradients at and beside Hg. In our tests it moved some heavy elements' by next to nothing, and Bi's in Bi₂Se₃ by over half."], "caution": "The crystal's structure or ground state is in some doubt; see the notes after the results.", "values": {"sites": {"Ti": {"Vzz_1e21_V_per_m2": 1.92, "asymmetry": 0.09, "Vzz_axis": "along ⟨100⟩ (towards a neighbouring Ti)", "isotope": "49Ti", "quadrupole_coupling_size_MHz": 11.5, "highest_NQR_line_MHz": 2.46}, "Hg": {"Vzz_1e21_V_per_m2": null}}}, "structure": {"cell": {"a": 5.175}, "sites": [["Ti", "6c", 0.25, 0, 0.5], ["Hg", "2a", 0, 0, 0]], "relaxed_in": "r²SCAN", "starting_structure": "a measured one from the Crystallography Open Database"}, "ground_state": {"method": "r²SCAN", "program": "dft", "energy_above_hull_meV_per_atom": 0, "magnetic_order": "antiferromagnetic"}, "notes_on_the_results": {"notes": ["In 10²¹ V/m², Vzz comes out as +0.3 (asymmetry 0.46) at Hg. That isn't given as a value, since this run lacks the harder PAW data that we use for that element.", "Among the atoms of Ti, Vzz lies along 3 different directions.", "The gradients are those of the magnetic state, whose order, uneven filling of the orbitals or slight distortion can give a site a gradient or an asymmetry that the structure's symmetry forbids. Where it makes a site's atoms differ, the largest is given. Vzz runs from +1.70 to +1.92 at Ti. An NQR line leaves out the hyperfine field of that order, which would split it.", "The remaining notes are on the crystal's structure and ground state.", "DFT often gives a metal weak moments that the real one lacks, so this one's may not be real."]}, "run_times": {"this_property": ["r²SCAN single point with electric field gradients, 2 runs (16 atoms, spin-polarised): 25 s (320 k-points) and 40 s (648 k-points) on 16 vCPUs (AMD EPYC)."]}}